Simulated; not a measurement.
{"reaction": "La(OMe)3 → La(OMe)2 + OMe", "what": "Loss of OMe from trimethoxolanthanum as a radical, in the gas", "ligands": {"OMe": "methoxo"}, "about": "Each species is calculated as one uncharged molecule in vacuum, in its lowest form found, whatever its form in a real solid, liquid or vapour. Molecules are chosen to fill series, and some have never been made.", "series": ["Loss of OMe from M(OMe)3 as a radical, in the gas", "Loss of X from LaX3 as a radical, in the gas", "Loss of OMe from La(OMe)Z2 as a radical, in the gas"], "method": {"program": "The DFT code, in Gaussian basis sets, with all electrons and scalar relativity (X2C).", "structures": "Shapes, conformers and spins were searched with the learned potential OrbMol-v2. The lowest few of each spin were then relaxed in PBE0-D3(BJ), which also gave the harmonic vibrations. That used x2c-TZVPPall on C and H, and the energies' basis on other atoms.", "energies": "Single points on those structures, each with a search for lower electronic states, in x2c-TZVPPall (quadruple zeta from K on) with added diffuse functions, and with no counterpoise correction. Open shells are unrestricted, and so is a singlet where that lowers it. Each species has the spin that is lowest in ωB97M-V, which is the main method. ωB97M(2) is a double hybrid. Its second-order term can fail badly for a partly filled d shell, above all in the first row.", "CCSD(T)": "On restricted Hartree–Fock orbitals, in x2c-TZVPPall, plus MP2's change on going to x2c-QZVPPall with added diffuse functions. Hf to Hg instead have cc-pwCVTZ-PP and cc-pwCVQZ-PP, with core potentials. The valence is correlated, with any shells just under it, and the rest is frozen. It isn't extrapolated to a complete basis.", "thermal_terms": "An ideal gas at 1 bar, of rigid rotors with PBE0-D3(BJ)'s unscaled harmonic vibrations. The entropy of modes under about 100 cm⁻¹ is damped by Grimme's formula. Only one conformer counts, so entropies and free energies of floppy molecules are rough. All the methods share these terms, and the spin–orbit shift.", "charges_and_bond_orders": "Intrinsic charges and spin populations come from the DFT code's own form of intrinsic atomic orbitals, and bond orders are Wiberg–Mayer indices in similar orbitals.", "spin_orbit_coupling": "Its shift is that of self-consistent two-component PBE0, in a triple-zeta basis with spin–orbit core potentials on heavy atoms. A light degenerate radical has its first-order lowering instead, and a free F, Cl or Br atom has its hydride's shift plus that lowering (an atom's from the DFT code's built-in PBE atom)."}, "check_against_measurements": "This reaction counts as unchecked, as the check had too few cases like it. On 30 measured transition metals' bond enthalpies (nearly all to F, Cl or methyl, and none of them to Zr or Hf), ωB97M-V is off by a mean of 18 kJ/mol (4.8%), and passes the marks that were set beforehand.", "check_of_the_search": "Of 139 random reactions that were searched again, with 2.5 times the effort and other random starts, 0 of 263 species and 2 of 32 saddles came out over 4 kJ/mol lower. The largest fall in a barrier was 41 kJ/mol (13%). The reaction enthalpies moved by a mean of 0.1 kJ/mol (0.04%). That leaves out 1 whose repeat hadn't ended.", "products_less_reactants": {"enthalpy_at_298_K_kJ_per_mol": {"ωB97M-V": 449.2, "PBE0-D3(BJ)": 424.0, "r²SCAN-D4": 423.6, "ωB97M(2)": 440.1, "CCSD(T)": 445.4}, "agreement": "The 5 values agree on its sign. They span 26 kJ/mol, or 6% of ωB97M-V's.", "its_parts_kJ_per_mol": {"ωB97M-V electronic energy": 460.2, "spin–orbit shift": -0.8, "PBE0-D3(BJ) zero-point energy": -9.7, "heating to 298 K": -0.6}, "PBE0-D3(BJ)_entropy_at_298_K_J_per_mol_K": 152, "ωB97M-V_Gibbs_energy_at_1_bar_kJ_per_mol": {"298 K": 404, "500 K": 370, "700 K": 336}, "D3(BJ)_dispersion's_part_of_PBE0's_value_kJ_per_mol": 3.3}, "the_broken_bond_in_PBE0-D3(BJ)": {"ligand": "OMe", "distances_Å": {"La–O": 2.146}, "bond_order": 0.99, "relaxed_force_constant_N_per_m": 229, "ligand's_intrinsic_charge_e": -0.42, "ligand's_Bader_charge_e": -0.72, "electronic_energy_to_part_the_unrelaxed_fragments_kJ_per_mol": 447, "their_relaxation_afterwards_kJ_per_mol": {"the rest": -8, "the ligand": -5}}, "ceilings_on_the_rate": {"method": "A rough ceiling, as no path was searched: the equilibrium constant, times the rate at which the two products would rejoin if every collision of hard spheres 5 Å across did so, and at most kT/h. A barrier to rejoining, a change of spin or the need to line up makes the real rate lower, perhaps by powers of ten. It's the forward rate alone, in the high-pressure limit, so a small molecule at a reactor's pressure can be far slower, and a surface far faster. The rates aren't checked against measurements, and an error of 10 kJ/mol changes one 8-fold at 300 °C. The methods share their entropies, whose error can be tenfold too, and isn't in the spread.", "200 °C": {"log10_of_the_rate_per_s": {"ωB97M-V": -31.5, "PBE0-D3(BJ)": -28.7, "r²SCAN-D4": -28.6, "ωB97M(2)": -30.5, "CCSD(T)": -31.0}, "spread_across_methods_in_powers_of_ten": 2.8, "in_ωB97M-V": {"set_by": "the products' parting", "ΔH_kJ_per_mol": 447, "log10_of_the_prefactor_of_exp(−ΔH/RT)_per_s": 17.9}}, "300 °C": {"log10_of_the_rate_per_s": {"ωB97M-V": -22.8, "PBE0-D3(BJ)": -20.5, "r²SCAN-D4": -20.4, "ωB97M(2)": -21.9, "CCSD(T)": -22.4}, "spread_across_methods_in_powers_of_ten": 2.3, "in_ωB97M-V": {"set_by": "the products' parting", "ΔH_kJ_per_mol": 446, "log10_of_the_prefactor_of_exp(−ΔH/RT)_per_s": 17.9}}, "400 °C": {"log10_of_the_rate_per_s": {"ωB97M-V": -16.6, "PBE0-D3(BJ)": -14.7, "r²SCAN-D4": -14.6, "ωB97M(2)": -15.9, "CCSD(T)": -16.3}, "spread_across_methods_in_powers_of_ten": 2.0, "in_ωB97M-V": {"set_by": "the products' parting", "ΔH_kJ_per_mol": 445, "log10_of_the_prefactor_of_exp(−ΔH/RT)_per_s": 17.9}}}, "species": [{"species": "La(OMe)3", "name": "trimethoxolanthanum", "formula": "C3H9LaO3", "spin": "singlet", "starts_relaxed": {"by the learned potential": 32, "by DFT, until clearly higher": 1}, "in_PBE0-D3(BJ)": {"bonds_to_the_centre": [{"ligand": "OMe", "count": 3, "distances_Å": {"La–O": 2.146}, "bond_order": 0.99, "relaxed_force_constant_N_per_m": 229, "ligand's_intrinsic_charge_e": -0.42}], "angles_degrees": {"O–La–O": [115]}, "centre's_charge_e": {"intrinsic": 1.27, "Bader": 2.17}, "dipole_moment_D": 2.42, "highest_filled_level_eV": -7.01, "orbital_gap_eV": 5.83, "zero_point_energy_kJ_per_mol": 318.5, "entropy_at_298_K_J_per_mol_K": 486, "strongest_harmonic_infrared_bands_[cm⁻¹,km/mol]": [[177, 74], [395, 427], [1156, 1304], [2975, 490], [3032, 362]], "atoms_Å": "La 0.000 0.000 0.000; C 2.447 1.287 -2.188; O 1.464 0.703 -1.403; H 2.039 2.094 -2.811; H 2.908 0.553 -2.861; H 3.249 1.717 -1.575; C 1.411 -1.354 2.934; O 0.819 -0.919 1.757; H 1.052 -2.353 3.214; H 1.187 -0.681 3.771; H 2.503 -1.412 2.839; C -2.530 2.358 0.685; O -1.611 1.368 0.372; H -2.655 3.070 -0.142; H -3.518 1.932 0.904; H -2.220 2.932 1.568"}}, {"species": "La(OMe)2", "name": "dimethoxolanthanum", "formula": "C2H6LaO2", "spin": "doublet", "⟨S²⟩_in_ωB97M-V": 0.75, "starts_relaxed": {"by the learned potential": 32, "by DFT, until clearly higher": 1}, "in_PBE0-D3(BJ)": {"bonds_to_the_centre": [{"ligand": "OMe", "count": 2, "distances_Å": {"La–O": 2.086}, "bond_order": 1.16, "relaxed_force_constant_N_per_m": 276, "ligand's_intrinsic_charge_e": -0.33}], "angles_degrees": {"O–La–O": [112]}, "centre's_charge_e": {"intrinsic": 0.67, "Bader": 1.4}, "centre's_intrinsic_spin_population": 1.01, "dipole_moment_D": 0.18, "highest_filled_level_eV": -3.4, "orbital_gap_eV": 2.08, "zero_point_energy_kJ_per_mol": 213.4, "entropy_at_298_K_J_per_mol_K": 404, "strongest_harmonic_infrared_bands_[cm⁻¹,km/mol]": [[415, 105], [1145, 494], [1174, 405], [2999, 305], [3065, 106]], "atoms_Å": "La 0.000 0.000 0.000; C 1.906 2.564 -1.350; O 1.055 1.550 -0.916; H 2.448 2.257 -2.251; H 2.643 2.819 -0.581; H 1.339 3.471 -1.590; C 1.670 -0.800 2.930; O 0.902 -0.593 1.786; H 2.383 -1.617 2.777; H 2.237 0.100 3.194; H 1.034 -1.061 3.783"}}, {"species": "OMe", "name": "methoxyl radical", "formula": "CH3O", "smiles": "C[O]", "spin": "doublet", "⟨S²⟩_in_ωB97M-V": 0.754}], "run_times": ["search over shapes, conformers and spins, with the learned potential OrbMol-v2, 3 runs (5 to 16 atoms): 16 to 70 s each on 4 vCPUs (AMD EPYC).", "PBE0-D3(BJ) relaxations and vibrations, in the DFT code (16 atoms): 295 s on 8 vCPUs (AMD EPYC).", "single points in four functionals, with PBE0's charges and bond orders, in the DFT code (16 atoms): 117 s on 8 vCPUs (AMD EPYC).", "PBE0-D3(BJ) relaxations and vibrations, in the DFT code, 2 runs (5 to 11 atoms): 26 to 840 s each on 4 vCPUs (AMD EPYC).", "single points in four functionals, with PBE0's charges and bond orders, in the DFT code, 2 runs (5 to 11 atoms): 17 to 475 s each on 4 vCPUs (AMD EPYC).", "PBE0 single points without and with spin–orbit coupling, in the DFT code (16 atoms): 13 s on 8 vCPUs (AMD EPYC).", "CCSD(T) in a triple-zeta basis, and MP2 in a quadruple-zeta one, in the DFT code, 2 runs (11 to 16 atoms): 493 to 638 s each on 16 vCPUs (AMD EPYC).", "PBE0 single points without and with spin–orbit coupling, in the DFT code, 2 runs (5 to 11 atoms): 7 to 106 s each on 4 vCPUs (AMD EPYC).", "CCSD(T) in a triple-zeta basis, and MP2 in a quadruple-zeta one, in the DFT code (5 atoms): 16 s on 4 vCPUs (AMD EPYC).", "PBE0-D3(BJ) single points of the two unrelaxed fragments, in the DFT code (11 atoms): 32 s on 4 vCPUs (AMD EPYC)."]}